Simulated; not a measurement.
{"formula": "RbTlSe5", "space_group": "Cm", "property": "spin–orbit splittings at the band edges", "method": {"name": "r²SCAN with spin–orbit coupling", "program": "dft", "known_error": "In our tests on 11 semiconductors with no atom heavier than tellurium, r²SCAN's split-off energies were typically 5% under the measured ones (in Carrier and Wei, arXiv:cond-mat/0403409), while its gaps are usually too narrow, and its spin splittings have had only one test against measurement (Sakano et al., arXiv:1205.3005)."}, "notes": ["The bands, and so the gap, were made self-consistent with spin–orbit coupling, with no atom moved.", "Coordinates of k are in the reciprocal axes of the conventional cell.", "The remaining notes are on the crystal's structure and ground state.", "Without spin–orbit coupling, a narrow gap in r²SCAN+rVV10 of a compound of Sb, Te, Hg or Tl can be too wide as well as too narrow."], "structure": {"cell": {"a": 10.733, "b": 8.403, "c": 5.012, "beta": 116.44}, "sites": [["Rb", "2a", 0, 0, 0], ["Tl", "2a", 0.3706, 0, 0.7191], ["Se", "2a", 0.6782, 0, 0.3397], ["Se", "4b", 0.0863, 0.2748, 0.595], ["Se", "4b", 0.261, 0.2682, 0.0929]], "relaxed_in": "r²SCAN+rVV10", "starting_structure": "a calculated one from the Open Quantum Materials Database"}, "values": {"r²SCAN_gap_without_the_coupling_eV": 0.81, "r²SCAN_gap_with_the_coupling_eV": 0.74, "valence_top_at": "Γ", "conduction_bottom_at": "near k = (0, 0.48, 0.5)", "valence_spin_splitting_meV": 0, "valence_spin_splitting_coefficient_α_eV_Å": 0.15, "conduction_spin_splitting_meV": 67}, "ground_state": {"method": "r²SCAN+rVV10", "program": "dft", "energy_above_hull_meV_per_atom": 17, "magnetic_order": "none"}, "notes_on_the_results": {"notes": ["Without the coupling, neither edge is a threefold level that lies clear of the other bands, so no split-off energy is given.", "Spins at the valence edge: the band's two branches lie within 1 meV of each other. Near Γ they part by 2αk, with a linear coefficient α of 0.15 eV Å along [0 1 0] and next to nothing across it. The spins keep mostly to one axis, roughly along [1 0 3]. Their component along it makes up 100% of their squared length, with each direction of k weighted by its splitting squared. Rashba's pattern makes up 49% of the spins' squared length, with the same weights.", "Spins at the conduction edge: the band's two branches lie 67 meV apart, with their spins roughly along [3 0 2]. The edge is a valley away from the k-points at which time reversal makes them meet, so it has no linear coefficient. Of such points the band comes nearest to the edge at the zone-boundary point k = (1, 0, 0), 365 meV higher, near which its branches part by 2αk, with α of 1.04 eV Å along [0 1 0], 0.53 roughly along [1 0 −3], and next to nothing at right angles to both."]}, "run_times": {"this_property": ["r²SCAN single point, 2 runs (7 atoms): 10 s (45 k-points) and 37 s (196 k-points) on 4 vCPUs (Intel Xeon).", "r²SCAN single point with band energies (7 atoms, 120 k-points, bands at 199 k-points): 16 s on 16 vCPUs (Intel Xeon).", "r²SCAN single point with band energies (7 atoms, 120 k-points, bands at 43 k-points): 29 s on 4 vCPUs (Intel Xeon).", "r²SCAN+SOC single point with band energies (7 atoms, 90 k-points, with a search for the band edges over many further k-points): 54 s on 16 vCPUs (Intel Xeon).", "Together these used 24 vCPU-minutes."]}}